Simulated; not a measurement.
{"formula": "BaP3", "space_group": "C2/m", "property": "electric field gradients and quadrupole couplings", "method": {"name": "r²SCAN+rVV10", "program": "dft", "known_error": "In our tests on 74 crystals, 83 quadrupole couplings of various elements lay typically 10% from the measured ones, and within 25% four times in five, though small ones can be far off."}, "notes": ["The gradients are for atoms at rest. Vzz is the tensor's principal value of largest size. A coupling is the size of eQVzz/h, for the isotope's tabulated quadrupole moment Q (Stone, IAEA, INDC(NDS)-0833, 2021). A site's number counts its element's sites in the structure's order."], "caution": "The crystal's structure or ground state is in some doubt; see the notes after the results.", "structure": {"cell": {"a": 11.673, "b": 7.665, "c": 4.765, "beta": 112.65}, "sites": [["Ba", "4i", 0.173, 0, 0.314], ["P", "4i", 0.408, 0, 0.0197], ["P", "8j", 0.0839, 0.2668, 0.7095]], "relaxed_in": "r²SCAN+rVV10", "starting_structure": "a calculated one from the Materials Project"}, "values": {"sites": {"Ba": {"Vzz_1e21_V_per_m2": -2.34, "asymmetry": 0.29, "Vzz_axis": "at 55° to its shortest bond (to P)", "isotope": "137Ba", "quadrupole_coupling_size_MHz": 13.4, "highest_NQR_line_MHz": 6.78}, "P1": {"Vzz_1e21_V_per_m2": -8.59, "asymmetry": 0.26}, "P2": {"Vzz_1e21_V_per_m2": -10.0, "asymmetry": 0.74}}}, "ground_state": {"method": "r²SCAN+rVV10", "program": "dft", "energy_above_hull_meV_per_atom": 0, "magnetic_order": "none"}, "notes_on_the_results": {"notes": ["The remaining notes are on the crystal's structure and ground state.", "At its size, the gap in r²SCAN+rVV10 is typically 20 to 40% too narrow, by our tests, and can be under half the real one."]}, "run_times": {"this_property": ["r²SCAN+rVV10 single point with electric field gradients (8 atoms, 192 k-points): 8 s on 4 vCPUs (AMD EPYC)."]}}